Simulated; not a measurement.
{"fragment": "CH3N", "formula": "CH3N", "face": "Ti₅Si₃(0001)", "about": "Part of a network of reactions for the thermal atomic layer deposition of Ti5Si3 on itself. The slab was cut from the crystal at rev-vdW-DF2's lattice (a = 7.444, c = 5.105 Å), and is 7.7 Å thick, with its lowest 53% of atoms held and Si and Ti outermost. In rev-vdW-DF2 it had the lowest surface energy of 13 endings of 3 low-index faces that aren't polar, each in its smallest cell, at chemical potentials midway between those of the film's equilibria with its two neighbouring solids. It's a magnet in rev-vdW-DF2, with up to 0.3 μB on an atom, and the learned potentials that proposed its structures take no spin. In rev-vdW-DF2's tests of this slab with Cl, CO and an adatom, a finer k-mesh than the energies' moved an energy of adsorption by up to 0.005 eV (0.2%), and more held layers by 0.08 eV (3.8%), where the percentages are of those energies' mean size. The moments lie in the slab's held underside, and the calculated crystal has none. They vary by a few μB a cell with the method and the k-mesh, at little cost in energy. r²SCAN+rVV10 would make the clean slab a stronger magnet, and 10 meV an atom lower than without spin, but that state isn't used.", "method": "Plane-wave PAW DFT. rev-vdW-DF2 made the structures and vibrations, from starts that learned potentials proposed, and r²SCAN+rVV10, optB88-vdW and RPBE are single points on those structures. optB88-vdW is close kin to rev-vdW-DF2, so their agreement shows little, and RPBE has no dispersion, so it binds large fragments too weakly. A star marks what is adsorbed. Each fragment is alone in its cell on a clean face, where a film that grows is crowded and rough. Energies are electronic, with no zero-point energy unless they say so. The slab is Ti54Si36, with its lowest 48 atoms held, in a cell of 1.44 nm² by 22.5 Å, with a dipole correction. Its k-mesh is 2×2 shifted for structures and 3×3 shifted for energies, which are extrapolated from a Gaussian smearing of 0.2 eV. Each energy had a search for lower electronic states. rev-vdW-DF2's also tested for a magnet, and the other methods have spin only where it found one. Free molecules and solids were relaxed in rev-vdW-DF2 too, in cells and meshes of their own, and each method has one cutoff for them and the slab. Atoms count as bonded within 1.22 times the sum of their covalent radii plus 0.1 Å, and hollows of different stacking aren't told apart. Wavenumbers are with the slab held still, so by the reduced mass the stretch of a bond to one of its atoms is too low, by up to about half where that atom is much the lighter.", "search": "The learned potential PET-MAD relaxed 40 starts, which were made by docking it at random sites. It then tried 16 changes to the lowest. Another learned potential relaxed 96 more starts. DFT relaxed 2 of the proposed structures.", "known_errors": ["Against 9 binding energies of H, O and small molecules on Ru, Rh and Ir, derived from measurements, the mean absolute error was 0.33 eV (29% of the mean size) in rev-vdW-DF2, 0.49 (43%) in r²SCAN+rVV10, 0.33 (29%) in optB88-vdW and 0.29 (25%) in RPBE. In rev-vdW-DF2, all of them were too strong. RPBE's error is mostly that of NH₃ and two alkanes, which it binds too weakly or not at all. In rev-vdW-DF2, 7 differences between them of over 0.2 eV (0.61 on average) were 25% off, and 100% had the right sign. So rev-vdW-DF2 missed our pass mark (0.2 eV and 25%, with differences under 50% off and 85% right in sign). Trends between faces are barely tested. No measured case had a halogen, a precursor or a large ligand, or was on Mo or a compound.", "A random 75 early fragments were searched again, about three times as hard and from another seed. In rev-vdW-DF2 that found a state over 0.1 eV lower (3% of a mean formation energy) in 6 of them, by at most 0.8 eV. The larger ones among them had had about 50 to 65 starts on PET-MAD, where later ones have 112."], "first_starts_that_became_something_else_on_PET-MAD": {"CH2N* + H*": 1}, "formation_energy_eV": {"reaction": "CH4(g) + NH3(g) → CH3N* + 2 H2(g)", "rev-vdW-DF2": -1.35, "r²SCAN+rVV10": -1.3, "optB88-vdW": -1.37, "RPBE": -0.34, "range": "1.03 eV, 94% of their mean size (0.07 eV without RPBE)", "signs": "agree"}, "in_rev-vdW-DF2": {"bonded": "C to 1 Ti; H to 1 Ti; N to 3 Ti", "bonds_to_the_slab_Å": {"C1–Ti(s)": [2.51], "H4–Ti(s)": [2.11], "N5–Ti(s)": [2.01, 2.01, 2.06]}, "own_bonds_Å": {"C1–H2": 1.1, "C1–H3": 1.1, "C1–H4": 1.15, "C1–N5": 1.45}, "bader_charge_e": "not given, as its basins were doubtful", "work_function_eV": {"clean": 4.54, "with_it": 4.22}, "d_band_centre_of_the_bonded_atoms_when_clean_eV": 0.95, "moment_of_the_cell_μB": {"clean": 2.07, "with_it": 2.47}, "largest_move_of_a_slab_atom_Å": 0.25, "wavenumbers_cm-1": "143 177 231 350 366 368 1013 1063 1110 1332 1418 1496 2491 2928 2980", "structure_Å": "C1 0.00 0.00 2.11; H2 0.61 0.69 2.72; H3 -0.30 -0.87 2.72; H4 -0.98 0.57 1.94; N5 0.63 -0.37 0.86; Ti(s) -0.91 0.53 -0.17; Ti(s) 0.59 -2.10 -0.16; Ti(s) 2.11 0.54 -0.16"}, "doubts": ["Some of these results are doubtful; see the notes after them."], "notes_on_the_results": {"doubts": ["It has no spin in r²SCAN+rVV10, which would make the slab a stronger magnet. Its energy includes rev-vdW-DF2's change with spin less the clean slab's, of -0.02 eV.", "It had the program's warning on its electronic state: unconfirmed state."]}, "run_times": ["a search for a fragment's poses with the learned potential PET-MAD (95 atoms): 304 s on 16 vCPUs (Intel Xeon).", "relaxations with a learned potential, and not DFT (95 atoms): 7 s on one shared H100.", "rev-vdW-DF2 relaxation of a slab, 3 runs (90 to 95 atoms): 360 to 1,225 s each on 16 vCPUs (AMD EPYC, Intel Xeon).", "rev-vdW-DF2 single point on a slab, with a search for lower electronic states, 5 runs (90 to 95 atoms): 107 to 2,087 s each on 16 vCPUs (AMD EPYC, Intel Xeon).", "r²SCAN+rVV10 single point on a slab, with a search for lower electronic states, 2 runs (90 to 95 atoms): 187 to 229 s each on 16 vCPUs (AMD EPYC, Intel Xeon).", "optB88-vdW single point on a slab, with a search for lower electronic states, 2 runs (90 to 95 atoms): 1,603 to 3,545 s each on 16 vCPUs (Intel Xeon).", "RPBE single point on a slab, with a search for lower electronic states, 2 runs (90 to 95 atoms): 799 to 919 s each on 16 vCPUs (AMD EPYC).", "rev-vdW-DF2 force constants of an adsorbate by finite differences in the DFT code (95 atoms): 1,082 s on 16 vCPUs (AMD EPYC)."]}